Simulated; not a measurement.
{"material": "amorphous Ti₀.₈Lu₀.₂O₁.₉ on GaN", "family": "amorphous insulators on GaN and silicon carbide", "design": {"channel": "GaN", "host": "Ti", "guest": "Lu", "share": 0.2, "nitrogen": 0}, "what": "one periodic stack of amorphous Ti₀.₈Lu₀.₂O₁.₉ and GaN(0001), with two interfaces", "formula": "Ga120Lu8Ti32H18N120O85", "method": "Quenched from the melt with the learned potential PET-MAD, and partly relaxed in r²SCAN with the channel's inner planes held. The barriers use this stack's line-up, HSE06 edges for the channel, and dielectric-dependent PBE0 edges for the vibrating glass. The channel is two mirrored halves, whose backs are capped with hydrogen and face each other across a gap.", "check_against_measurements": {"summary": "Barriers for holes were compared with 18 photoemission values from three groups, mostly of simple oxides on GaN. A change of insulator within one group's values was 0.63 eV off, against 1.03 eV for predicting no change, but among the metal oxides alone it was hardly better than predicting no change. Barriers for electrons failed the same check (1.6 eV off, no better than no change), and oxynitrides, the interface's own dipole and the other properties are unchecked.", "properties": {"barrier for holes": {"bar": "missed, with an error in a change of 0.63 eV, where 0.5 was allowed and predicting no change gives 1.03", "least_change_taken_as_resolved": "0.65 eV"}}, "failed": {"barrier for electrons": "an error in a change of 1.63 eV, against a bar of 0.50 and 1.60 for predicting no change"}}, "known_limit": "Against 12 measured cases on GaN and SiC, ten of this method's conduction edges were within about 0.8 eV, as often high as low. MgO's was about 3 eV too low, and that of an oxide of Al and Ti 1.5 eV too high. So a change in the barrier for electrons between insulators was no better than predicting none.", "caveats": ["By our own rule, a cell is partly crystallised if its cations' strongest Bragg peak is over half a perfect crystal's. Glassy ones have 0.15 to 0.4 of it, and some lie between.", "The hybrid's gaps of these glasses can miss those of real films by about 2 eV either way. Silica's is 9.9 eV against a measured 8.9 (Afanas'ev and Stesmans, 2000), and MgO's barriers on GaN are 2.3 eV for holes and 0.1 for electrons, against a measured 1.2 and 2.8 (Supardan and colleagues, 2019)."], "against_photoemission": "This very pair wasn't compared. In the check's TiO₂ on GaN, the insulator's conduction edge over the channel's valence edge is 0.53 eV above one group's measured value, and the barrier for holes is 0.34 eV above one group's measured value. This design may miss by another amount.", "quench_ps": 13.8, "partly_crystallised": false, "strongest_bragg_peak_of_the_cations": 0.165, "barriers_ev": {"electrons": 0.538, "holes": 0.911}, "r2scan_gap_at_one_k_point_ev": 2.43, "largest_force_left_ev_angstrom": 0.11, "structure_from_learned_potential": {"lattice_angstrom": [[9.567, 5.524, 0.0], [-9.567, 5.524, 0.0], [0.0, 0.0, 46.696]], "sites_fractional": [["Ga", 0.0055, 0.5001, 0.5995], ["Ga", 0.1702, 0.8353, 0.599], ["Ga", 0.0018, 0.9987, 0.6008], ["Ga", 0.165, 0.3317, 0.6009], ["Ga", 0.3368, 0.6677, 0.6], ["Ga", 0.3344, 0.1676, 0.6015], ["Ga", 0.4995, 0.4972, 0.6002], ["Ga", 0.6665, 0.8331, 0.5999], ["Ga", 0.5059, 0.0034, 0.6002], ["Ga", 0.6731, 0.3339, 0.6007], ["Ga", 0.8319, 0.6673, 0.6028], ["Ga", 0.8358, 0.1642, 0.5997], ["N", 0.1711, 0.6692, 0.5867], ["N", 0.3389, 0.0045, 0.5871], ["N", 0.168, 0.1668, 0.587], ["N", 0.332, 0.4975, 0.5871], ["N", 0.5008, 0.8344, 0.5863], ["N", 0.5038, 0.3314, 0.5876], ["N", 0.6649, 0.6646, 0.5875], ["N", 0.8359, 0.9972, 0.5864], ["N", 0.6728, 0.1694, 0.5862], ["N", 0.839, 0.5046, 0.5879], ["N", 0.9989, 0.8309, 0.5874], ["N", 0.0007, 0.3306, 0.5864], ["Ga", 0.1676, 0.6672, 0.5449], ["Ga", 0.3347, 0.0013, 0.5453], ["Ga", 0.1668, 0.1667, 0.5454], ["Ga", 0.3329, 0.4994, 0.5453], ["Ga", 0.5002, 0.8337, 0.545], ["Ga", 0.5004, 0.3325, 0.5455], ["Ga", 0.6667, 0.6664, 0.5455], ["Ga", 0.8339, 0.9997, 0.545], ["Ga", 0.6676, 0.1672, 0.545], ["Ga", 0.8341, 0.5011, 0.5457], ["Ga", 0.9991, 0.8328, 0.5455], ["Ga", 0.0001, 0.3325, 0.5449], ["N", 0.0, 0.5, 0.5315], ["N", 0.1667, 0.8333, 0.5315], ["N", 0.0, 0.0, 0.5315], ["N", 0.1667, 0.3333, 0.5315], ["N", 0.3333, 0.6667, 0.5315], ["N", 0.3333, 0.1667, 0.5315], ["N", 0.5, 0.5, 0.5315], ["N", 0.6667, 0.8333, 0.5315], ["N", 0.5, 0.0, 0.5315], ["N", 0.6667, 0.3333, 0.5315], ["N", 0.8333, 0.6667, 0.5315], ["N", 0.8333, 0.1667, 0.5315], ["Ga", 0.0, 0.5, 0.4896], ["Ga", 0.1667, 0.8333, 0.4896], ["Ga", 0.0, 0.0, 0.4896], ["Ga", 0.1667, 0.3333, 0.4896], ["Ga", 0.3333, 0.6667, 0.4896], ["Ga", 0.3333, 0.1667, 0.4896], ["Ga", 0.5, 0.5, 0.4896], ["Ga", 0.6667, 0.8333, 0.4896], ["Ga", 0.5, 0.0, 0.4896], ["Ga", 0.6667, 0.3333, 0.4896], ["Ga", 0.8333, 0.6667, 0.4896], ["Ga", 0.8333, 0.1667, 0.4896], ["N", 0.1667, 0.6667, 0.4759], ["N", 0.3333, 1.0, 0.4759], ["N", 0.1667, 0.1667, 0.4759], ["N", 0.3333, 0.5, 0.4759], ["N", 0.5, 0.8333, 0.4759], ["N", 0.5, 0.3333, 0.4759], ["N", 0.6667, 0.6667, 0.4759], ["N", 0.8333, 1.0, 0.4759], ["N", 0.6667, 0.1667, 0.4759], ["N", 0.8333, 0.5, 0.4759], ["N", 0.0, 0.8333, 0.4759], ["N", 1.0, 0.3333, 0.4759], ["Ga", 0.1667, 0.6667, 0.434], ["Ga", 0.3333, 1.0, 0.434], ["Ga", 0.1667, 0.1667, 0.434], ["Ga", 0.3333, 0.5, 0.434], ["Ga", 0.5, 0.8333, 0.434], ["Ga", 0.5, 0.3333, 0.434], ["Ga", 0.6667, 0.6667, 0.434], ["Ga", 0.8333, 1.0, 0.434], ["Ga", 0.6667, 0.1667, 0.434], ["Ga", 0.8333, 0.5, 0.434], ["Ga", 0.0, 0.8333, 0.434], ["Ga", 1.0, 0.3333, 0.434], ["N", 0.0, 0.5, 0.4203], ["N", 0.1667, 0.8333, 0.4203], ["N", 0.0, 0.0, 0.4203], ["N", 0.1667, 0.3333, 0.4203], ["N", 0.3333, 0.6667, 0.4203], ["N", 0.3333, 0.1667, 0.4203], ["N", 0.5, 0.5, 0.4203], ["N", 0.6667, 0.8333, 0.4203], ["N", 0.5, 0.0, 0.4203], ["N", 0.6667, 0.3333, 0.4203], ["N", 0.8333, 0.6667, 0.4203], ["N", 0.8333, 0.1667, 0.4203], ["Ga", 0.0, 0.5, 0.3784], ["Ga", 0.1667, 0.8333, 0.3784], ["Ga", 0.0, 0.0, 0.3784], ["Ga", 0.1667, 0.3333, 0.3784], ["Ga", 0.3333, 0.6667, 0.3784], ["Ga", 0.3333, 0.1667, 0.3784], ["Ga", 0.5, 0.5, 0.3784], ["Ga", 0.6667, 0.8333, 0.3784], ["Ga", 0.5, 0.0, 0.3784], ["Ga", 0.6667, 0.3333, 0.3784], ["Ga", 0.8333, 0.6667, 0.3784], ["Ga", 0.8333, 0.1667, 0.3784], ["N", 0.1667, 0.6667, 0.3647], ["N", 0.3333, 1.0, 0.3647], ["N", 0.1667, 0.1667, 0.3647], ["N", 0.3333, 0.5, 0.3647], ["N", 0.5, 0.8333, 0.3647], ["N", 0.5, 0.3333, 0.3647], ["N", 0.6667, 0.6667, 0.3647], ["N", 0.8333, 1.0, 0.3647], ["N", 0.6667, 0.1667, 0.3647], ["N", 0.8333, 0.5, 0.3647], ["N", 0.0, 0.8333, 0.3647], ["N", 1.0, 0.3333, 0.3647], ["H", 0.3333, 1.0, 0.3428], ["H", 0.1667, 0.1667, 0.3428], ["H", 0.3333, 0.5, 0.3428], ["H", 0.5, 0.8333, 0.3428], ["H", 0.6667, 0.6667, 0.3428], ["H", 0.6667, 0.1667, 0.3428], ["H", 0.8333, 0.5, 0.3428], ["H", 0.0, 0.8333, 0.3428], ["H", 1.0, 0.3333, 0.3428], ["Ga", 0.9952, 0.5006, 0.9997], ["Ga", 0.1656, 0.8348, 0.9981], ["Ga", 0.9958, 0.9961, 0.0002], ["Ga", 0.1629, 0.333, 0.0021], ["Ga", 0.3311, 0.6669, 0.0004], ["Ga", 0.3337, 0.1651, 0.0001], ["Ga", 0.493, 0.4984, 0.0012], ["Ga", 0.6648, 0.8302, 0.999], ["Ga", 0.4972, 0.9956, 0.9986], ["Ga", 0.6652, 0.3389, 0.9997], ["Ga", 0.8311, 0.6666, 0.0043], ["Ga", 0.8279, 0.1656, 0.0004], ["N", 0.1638, 0.6672, 0.0127], ["N", 0.3333, 0.9984, 0.0133], ["N", 0.1651, 0.1647, 0.0132], ["N", 0.3277, 0.4997, 0.0147], ["N", 0.4996, 0.8308, 0.0139], ["N", 0.4978, 0.3337, 0.0145], ["N", 0.6602, 0.6644, 0.0144], ["N", 0.8286, 0.9974, 0.0137], ["N", 0.6615, 0.168, 0.0122], ["N", 0.8306, 0.4985, 0.0153], ["N", 0.0018, 0.8355, 0.0145], ["N", 0.995, 0.3341, 0.0141], ["Ga", 0.1663, 0.6671, 0.0549], ["Ga", 0.3336, 0.9995, 0.055], ["Ga", 0.1668, 0.1661, 0.0554], ["Ga", 0.3329, 0.5004, 0.0561], ["Ga", 0.5004, 0.8331, 0.0553], ["Ga", 0.5001, 0.3334, 0.0557], ["Ga", 0.6651, 0.6667, 0.056], ["Ga", 0.8324, 0.9992, 0.0554], ["Ga", 0.6655, 0.1668, 0.0548], ["Ga", 0.833, 0.4989, 0.0563], ["Ga", 0.0018, 0.8346, 0.0559], ["Ga", 0.9991, 0.3337, 0.0557], ["N", 0.0, 0.5, 0.0693], ["N", 0.1667, 0.8333, 0.0693], ["N", 0.0, 0.0, 0.0693], ["N", 0.1667, 0.3333, 0.0693], ["N", 0.3333, 0.6667, 0.0693], ["N", 0.3333, 0.1667, 0.0693], ["N", 0.5, 0.5, 0.0693], ["N", 0.6667, 0.8333, 0.0693], ["N", 0.5, 0.0, 0.0693], ["N", 0.6667, 0.3333, 0.0693], ["N", 0.8333, 0.6667, 0.0693], ["N", 0.8333, 0.1667, 0.0693], ["Ga", 0.0, 0.5, 0.1112], ["Ga", 0.1667, 0.8333, 0.1112], ["Ga", 0.0, 0.0, 0.1112], ["Ga", 0.1667, 0.3333, 0.1112], ["Ga", 0.3333, 0.6667, 0.1112], ["Ga", 0.3333, 0.1667, 0.1112], ["Ga", 0.5, 0.5, 0.1112], ["Ga", 0.6667, 0.8333, 0.1112], ["Ga", 0.5, 0.0, 0.1112], ["Ga", 0.6667, 0.3333, 0.1112], ["Ga", 0.8333, 0.6667, 0.1112], ["Ga", 0.8333, 0.1667, 0.1112], ["N", 0.1667, 0.6667, 0.1249], ["N", 0.3333, 1.0, 0.1249], ["N", 0.1667, 0.1667, 0.1249], ["N", 0.3333, 0.5, 0.1249], ["N", 0.5, 0.8333, 0.1249], ["N", 0.5, 0.3333, 0.1249], ["N", 0.6667, 0.6667, 0.1249], ["N", 0.8333, 1.0, 0.1249], ["N", 0.6667, 0.1667, 0.1249], ["N", 0.8333, 0.5, 0.1249], ["N", 0.0, 0.8333, 0.1249], ["N", 1.0, 0.3333, 0.1249], ["Ga", 0.1667, 0.6667, 0.1669], ["Ga", 0.3333, 1.0, 0.1669], ["Ga", 0.1667, 0.1667, 0.1669], ["Ga", 0.3333, 0.5, 0.1669], ["Ga", 0.5, 0.8333, 0.1669], ["Ga", 0.5, 0.3333, 0.1669], ["Ga", 0.6667, 0.6667, 0.1669], ["Ga", 0.8333, 1.0, 0.1669], ["Ga", 0.6667, 0.1667, 0.1669], ["Ga", 0.8333, 0.5, 0.1669], ["Ga", 0.0, 0.8333, 0.1669], ["Ga", 1.0, 0.3333, 0.1669], ["N", 0.0, 0.5, 0.1806], ["N", 0.1667, 0.8333, 0.1806], ["N", 0.0, 0.0, 0.1806], ["N", 0.1667, 0.3333, 0.1806], ["N", 0.3333, 0.6667, 0.1806], ["N", 0.3333, 0.1667, 0.1806], ["N", 0.5, 0.5, 0.1806], ["N", 0.6667, 0.8333, 0.1806], ["N", 0.5, 0.0, 0.1806], ["N", 0.6667, 0.3333, 0.1806], ["N", 0.8333, 0.6667, 0.1806], ["N", 0.8333, 0.1667, 0.1806], ["Ga", 0.0, 0.5, 0.2225], ["Ga", 0.1667, 0.8333, 0.2225], ["Ga", 0.0, 0.0, 0.2225], ["Ga", 0.1667, 0.3333, 0.2225], ["Ga", 0.3333, 0.6667, 0.2225], ["Ga", 0.3333, 0.1667, 0.2225], ["Ga", 0.5, 0.5, 0.2225], ["Ga", 0.6667, 0.8333, 0.2225], ["Ga", 0.5, 0.0, 0.2225], ["Ga", 0.6667, 0.3333, 0.2225], ["Ga", 0.8333, 0.6667, 0.2225], ["Ga", 0.8333, 0.1667, 0.2225], ["N", 0.1667, 0.6667, 0.2362], ["N", 0.3333, 1.0, 0.2362], ["N", 0.1667, 0.1667, 0.2362], ["N", 0.3333, 0.5, 0.2362], ["N", 0.5, 0.8333, 0.2362], ["N", 0.5, 0.3333, 0.2362], ["N", 0.6667, 0.6667, 0.2362], ["N", 0.8333, 1.0, 0.2362], ["N", 0.6667, 0.1667, 0.2362], ["N", 0.8333, 0.5, 0.2362], ["N", 0.0, 0.8333, 0.2362], ["N", 1.0, 0.3333, 0.2362], ["H", 0.3333, 1.0, 0.258], ["H", 0.1667, 0.1667, 0.258], ["H", 0.3333, 0.5, 0.258], ["H", 0.5, 0.8333, 0.258], ["H", 0.6667, 0.6667, 0.258], ["H", 0.6667, 0.1667, 0.258], ["H", 0.8333, 0.5, 0.258], ["H", 0.0, 0.8333, 0.258], ["H", 1.0, 0.3333, 0.258], ["Ti", 0.6597, 0.4807, 0.8885], ["Lu", 0.1954, 0.7964, 0.7665], ["O", 0.3779, 0.8189, 0.7427], ["O", 0.8115, 0.7634, 0.7082], ["O", 0.9758, 0.072, 0.7375], ["O", 0.3052, 0.2606, 0.7496], ["O", 0.9352, 0.1833, 0.7824], ["O", 0.4154, 0.2874, 0.811], ["O", 0.666, 0.3878, 0.9602], ["O", 0.6143, 0.7996, 0.7716], ["Ti", 0.1539, 0.1672, 0.8905], ["Ti", 0.1434, 0.8629, 0.9225], ["O", 0.7418, 0.535, 0.7627], ["O", 0.0513, 0.5386, 0.8603], ["O", 0.958, 0.7391, 0.921], ["O", 0.4347, 0.1323, 0.7389], ["O", 0.8422, 0.1644, 0.9611], ["O", 0.4266, 0.5973, 0.9138], ["O", 0.3075, 0.1709, 0.6418], ["Ti", 0.3333, 0.34, 0.6598], ["O", 0.4568, 0.5762, 0.7411], ["Lu", 0.0763, 0.4111, 0.7811], ["O", 0.155, 0.5137, 0.9138], ["O", 0.7717, 0.2874, 0.8219], ["O", 0.6765, 0.0616, 0.7434], ["O", 0.1629, 0.3178, 0.6422], ["Ti", 0.6689, 0.9913, 0.6585], ["O", 0.0492, 0.8217, 0.6861], ["O", 0.8106, 0.452, 0.9047], ["Ti", 0.2022, 0.6299, 0.8808], ["Ti", 0.9878, 0.1628, 0.9468], ["O", 0.3653, 0.665, 0.6389], ["O", 0.7093, 0.3432, 0.6393], ["O", 0.9461, 0.488, 0.6842], ["O", 0.5106, 0.659, 0.8189], ["O", 0.3409, 0.659, 0.9604], ["Lu", 0.8515, 0.3599, 0.8657], ["O", 0.9923, 0.1662, 0.9081], ["O", 0.6913, 0.4787, 0.6901], ["O", 0.2896, 0.651, 0.7881], ["Ti", 0.8514, 0.0268, 0.8779], ["O", 0.1639, 0.4082, 0.7414], ["O", 0.1124, 0.0806, 0.6918], ["O", 0.2657, 0.3325, 0.9139], ["O", 0.0348, 0.6617, 0.733], ["Ti", 0.9772, 0.1241, 0.6646], ["O", 0.5624, 0.5491, 0.8687], ["O", 0.347, 0.7562, 0.8488], ["Ti", 0.9893, 0.9229, 0.721], ["O", 0.3311, 0.0334, 0.6881], ["O", 0.6028, 0.9659, 0.814], ["O", 0.7725, 0.1382, 0.875], ["Ti", 0.3124, 0.404, 0.7277], ["O", 0.8446, 0.9235, 0.8055], ["O", 0.5139, 0.1327, 0.8496], ["O", 0.0226, 0.0082, 0.6408], ["O", 0.5226, 0.8844, 0.9052], ["Ti", 0.3395, 0.6137, 0.8274], ["Ti", 0.7515, 0.3638, 0.6755], ["Lu", 0.7061, 0.6918, 0.7487], ["O", 0.4476, 0.465, 0.9624], ["O", 0.9173, 0.8506, 0.7588], ["Lu", 0.8716, 0.185, 0.7236], ["O", 0.5616, 0.6495, 0.6809], ["O", 0.2209, 0.4054, 0.8125], ["O", 0.6991, 0.4222, 0.8537], ["Ti", 0.1759, 0.9833, 0.6616], ["O", 0.1856, 0.866, 0.6376], ["O", 0.2183, 0.6551, 0.6863], ["Ti", 0.1174, 0.4577, 0.6686], ["O", 0.4745, 0.4579, 0.6391], ["O", 0.6695, 0.8548, 0.6389], ["O", 0.52, 0.8714, 0.6859], ["O", 0.8297, 0.0236, 0.6871], ["O", 0.5635, 0.2095, 0.7876], ["O", 0.16, 0.9571, 0.7362], ["Ti", 0.417, 0.6836, 0.6746], ["Ti", 0.798, 0.7788, 0.9351], ["O", 0.0591, 0.4914, 0.6362], ["Ti", 0.2474, 0.2605, 0.8231], ["Lu", 0.5438, 0.963, 0.8626], ["Ti", 0.9732, 0.035, 0.779], ["O", 0.8518, 0.1404, 0.6391], ["O", 0.3688, 0.3075, 0.6976], ["Ti", 0.5054, 0.8196, 0.9398], ["O", 0.2895, 0.2758, 0.8618], ["O", 0.1821, 0.8612, 0.9595], ["Ti", 0.2933, 0.1259, 0.7164], ["O", 0.2188, 0.7851, 0.8993], ["O", 0.8212, 0.8971, 0.9069], ["Ti", 0.8943, 0.5243, 0.7578], ["O", 0.6976, 0.1922, 0.6918], ["O", 0.6614, 0.8089, 0.9579], ["O", 0.2958, 0.9859, 0.7885], ["O", 0.2945, 0.478, 0.6853], ["Ti", 0.0666, 0.6708, 0.6945], ["O", 0.1401, 0.3295, 0.9622], ["O", 0.0253, 0.5877, 0.7855], ["O", 0.8754, 0.3522, 0.7533], ["Ti", 0.383, 0.1598, 0.7773], ["Ti", 0.7206, 0.647, 0.6758], ["Ti", 0.2706, 0.4918, 0.9368], ["Ti", 0.3936, 0.4661, 0.8851], ["Ti", 0.8491, 0.546, 0.9403], ["O", 0.0197, 0.0918, 0.8598], ["Ti", 0.6661, 0.8462, 0.8174], ["O", 0.288, 0.5181, 0.8635], ["O", 0.6998, 0.8857, 0.8558], ["O", 0.0136, 0.2879, 0.6867], ["Ti", 0.4883, 0.3427, 0.945], ["O", 0.9782, 0.0015, 0.9604], ["O", 0.1716, 0.031, 0.9059], ["Lu", 0.5124, 0.0181, 0.7154], ["O", 0.8328, 0.6793, 0.9659], ["O", 0.142, 0.116, 0.798], ["O", 0.5065, 0.9538, 0.961], ["O", 0.6964, 0.6037, 0.9201], ["Lu", 0.7161, 0.1425, 0.7858], ["O", 0.9633, 0.5141, 0.9611], ["O", 0.3733, 0.1822, 0.9613], ["O", 0.5552, 0.0282, 0.6381], ["Ti", 0.4344, 0.7118, 0.7615], ["O", 0.8052, 0.67, 0.6418], ["O", 0.5029, 0.3426, 0.9046], ["Ti", 0.5939, 0.2755, 0.8272]]}, "structure_after_r2scan": {"lattice_angstrom": [[9.567, 5.524, 0.0], [-9.567, 5.524, 0.0], [0.0, 0.0, 46.696]], "sites_fractional": [["Ga", 0.0072, 0.501, 0.5995], ["Ga", 0.1726, 0.8368, 0.5988], ["Ga", 0.0032, 0.9996, 0.6009], ["Ga", 0.1668, 0.3323, 0.6012], ["Ga", 0.3383, 0.6678, 0.6013], ["Ga", 0.3361, 0.1692, 0.6015], ["Ga", 0.5027, 0.4996, 0.6014], ["Ga", 0.6676, 0.8324, 0.6008], ["Ga", 0.5074, 0.0036, 0.6001], ["Ga", 0.6749, 0.3346, 0.6008], ["Ga", 0.8342, 0.668, 0.6022], ["Ga", 0.8364, 0.1641, 0.6001], ["N", 0.1739, 0.6704, 0.5868], ["N", 0.3416, 0.0067, 0.587], ["N", 0.1694, 0.1677, 0.587], ["N", 0.3347, 0.4985, 0.5878], ["N", 0.5022, 0.8336, 0.5868], ["N", 0.5057, 0.334, 0.5881], ["N", 0.6666, 0.6654, 0.5875], ["N", 0.8359, 0.9966, 0.5867], ["N", 0.6742, 0.1699, 0.5862], ["N", 0.8406, 0.5048, 0.5877], ["N", 0.0013, 0.8323, 0.5873], ["N", 0.002, 0.3308, 0.5867], ["Ga", 0.1682, 0.6674, 0.5451], ["Ga", 0.3352, 0.0018, 0.5452], ["Ga", 0.1669, 0.1669, 0.5454], ["Ga", 0.3334, 0.4997, 0.5457], ["Ga", 0.5002, 0.8333, 0.5453], ["Ga", 0.5006, 0.3332, 0.5458], ["Ga", 0.6666, 0.6666, 0.5456], ["Ga", 0.8337, 0.9993, 0.5453], ["Ga", 0.6678, 0.1673, 0.545], ["Ga", 0.8343, 0.5011, 0.5456], ["Ga", 0.9993, 0.833, 0.5455], ["Ga", 0.0002, 0.3324, 0.5451], ["N", 0.0, 0.5, 0.5315], ["N", 0.1667, 0.8333, 0.5315], ["N", 0.0, 0.0, 0.5315], ["N", 0.1667, 0.3333, 0.5315], ["N", 0.3333, 0.6667, 0.5315], ["N", 0.3333, 0.1667, 0.5315], ["N", 0.5, 0.5, 0.5315], ["N", 0.6667, 0.8333, 0.5315], ["N", 0.5, 0.0, 0.5315], ["N", 0.6667, 0.3333, 0.5315], ["N", 0.8333, 0.6667, 0.5315], ["N", 0.8333, 0.1667, 0.5315], ["Ga", 0.0, 0.5, 0.4896], ["Ga", 0.1667, 0.8333, 0.4896], ["Ga", 0.0, 0.0, 0.4896], ["Ga", 0.1667, 0.3333, 0.4896], ["Ga", 0.3333, 0.6667, 0.4896], ["Ga", 0.3333, 0.1667, 0.4896], ["Ga", 0.5, 0.5, 0.4896], ["Ga", 0.6667, 0.8333, 0.4896], ["Ga", 0.5, 0.0, 0.4896], ["Ga", 0.6667, 0.3333, 0.4896], ["Ga", 0.8333, 0.6667, 0.4896], ["Ga", 0.8333, 0.1667, 0.4896], ["N", 0.1667, 0.6667, 0.4759], ["N", 0.3333, 1.0, 0.4759], ["N", 0.1667, 0.1667, 0.4759], ["N", 0.3333, 0.5, 0.4759], ["N", 0.5, 0.8333, 0.4759], ["N", 0.5, 0.3333, 0.4759], ["N", 0.6667, 0.6667, 0.4759], ["N", 0.8333, 1.0, 0.4759], ["N", 0.6667, 0.1667, 0.4759], ["N", 0.8333, 0.5, 0.4759], ["N", 0.0, 0.8333, 0.4759], ["N", 1.0, 0.3333, 0.4759], ["Ga", 0.1667, 0.6667, 0.434], ["Ga", 0.3333, 1.0, 0.434], ["Ga", 0.1667, 0.1667, 0.434], ["Ga", 0.3333, 0.5, 0.434], ["Ga", 0.5, 0.8333, 0.434], ["Ga", 0.5, 0.3333, 0.434], ["Ga", 0.6667, 0.6667, 0.434], ["Ga", 0.8333, 1.0, 0.434], ["Ga", 0.6667, 0.1667, 0.434], ["Ga", 0.8333, 0.5, 0.434], ["Ga", 0.0, 0.8333, 0.434], ["Ga", 1.0, 0.3333, 0.434], ["N", 0.0, 0.5, 0.4203], ["N", 0.1667, 0.8333, 0.4203], ["N", 0.0, 0.0, 0.4203], ["N", 0.1667, 0.3333, 0.4203], ["N", 0.3333, 0.6667, 0.4203], ["N", 0.3333, 0.1667, 0.4203], ["N", 0.5, 0.5, 0.4203], ["N", 0.6667, 0.8333, 0.4203], ["N", 0.5, 0.0, 0.4203], ["N", 0.6667, 0.3333, 0.4203], ["N", 0.8333, 0.6667, 0.4203], ["N", 0.8333, 0.1667, 0.4203], ["Ga", 0.0, 0.5, 0.3784], ["Ga", 0.1667, 0.8333, 0.3784], ["Ga", 0.0, 0.0, 0.3784], ["Ga", 0.1667, 0.3333, 0.3784], ["Ga", 0.3333, 0.6667, 0.3784], ["Ga", 0.3333, 0.1667, 0.3784], ["Ga", 0.5, 0.5, 0.3784], ["Ga", 0.6667, 0.8333, 0.3784], ["Ga", 0.5, 0.0, 0.3784], ["Ga", 0.6667, 0.3333, 0.3784], ["Ga", 0.8333, 0.6667, 0.3784], ["Ga", 0.8333, 0.1667, 0.3784], ["N", 0.1667, 0.6667, 0.3647], ["N", 0.3333, 1.0, 0.3647], ["N", 0.1667, 0.1667, 0.3647], ["N", 0.3333, 0.5, 0.3647], ["N", 0.5, 0.8333, 0.3647], ["N", 0.5, 0.3333, 0.3647], ["N", 0.6667, 0.6667, 0.3647], ["N", 0.8333, 1.0, 0.3647], ["N", 0.6667, 0.1667, 0.3647], ["N", 0.8333, 0.5, 0.3647], ["N", 0.0, 0.8333, 0.3647], ["N", 1.0, 0.3333, 0.3647], ["H", 0.3333, 1.0, 0.3428], ["H", 0.1667, 0.1667, 0.3428], ["H", 0.3333, 0.5, 0.3428], ["H", 0.5, 0.8333, 0.3428], ["H", 0.6667, 0.6667, 0.3428], ["H", 0.6667, 0.1667, 0.3428], ["H", 0.8333, 0.5, 0.3428], ["H", 0.0, 0.8333, 0.3428], ["H", 1.0, 0.3333, 0.3428], ["Ga", 0.9936, 0.5006, 0.9993], ["Ga", 0.1643, 0.835, 0.9978], ["Ga", 0.9953, 0.9976, 0.9997], ["Ga", 0.162, 0.3332, 0.0018], ["Ga", 0.3302, 0.666, 0.0001], ["Ga", 0.3325, 0.165, 0.9998], ["Ga", 0.4916, 0.4973, 0.0009], ["Ga", 0.6632, 0.8295, 0.9992], ["Ga", 0.4967, 0.9962, 0.999], ["Ga", 0.6641, 0.3383, 0.9998], ["Ga", 0.8292, 0.6663, 0.004], ["Ga", 0.8281, 0.1656, 0.0003], ["N", 0.163, 0.6672, 0.0123], ["N", 0.3319, 0.9982, 0.0131], ["N", 0.1646, 0.1653, 0.0131], ["N", 0.3271, 0.4995, 0.0145], ["N", 0.4981, 0.8306, 0.0138], ["N", 0.4969, 0.3332, 0.0144], ["N", 0.6584, 0.6637, 0.0145], ["N", 0.8278, 0.9972, 0.0136], ["N", 0.6617, 0.168, 0.0123], ["N", 0.8296, 0.4987, 0.0151], ["N", 0.0, 0.8353, 0.014], ["N", 0.9946, 0.3346, 0.0139], ["Ga", 0.1661, 0.667, 0.0548], ["Ga", 0.3333, 0.9995, 0.055], ["Ga", 0.1667, 0.1662, 0.0553], ["Ga", 0.3328, 0.5004, 0.056], ["Ga", 0.5001, 0.833, 0.0553], ["Ga", 0.4999, 0.3333, 0.0557], ["Ga", 0.6648, 0.6665, 0.056], ["Ga", 0.8324, 0.9992, 0.0554], ["Ga", 0.6656, 0.1669, 0.0549], ["Ga", 0.8329, 0.499, 0.0562], ["Ga", 0.0014, 0.8346, 0.0556], ["Ga", 0.9991, 0.3339, 0.0556], ["N", 0.0, 0.5, 0.0693], ["N", 0.1667, 0.8333, 0.0693], ["N", 0.0, 0.0, 0.0693], ["N", 0.1667, 0.3333, 0.0693], ["N", 0.3333, 0.6667, 0.0693], ["N", 0.3333, 0.1667, 0.0693], ["N", 0.5, 0.5, 0.0693], ["N", 0.6667, 0.8333, 0.0693], ["N", 0.5, 0.0, 0.0693], ["N", 0.6667, 0.3333, 0.0693], ["N", 0.8333, 0.6667, 0.0693], ["N", 0.8333, 0.1667, 0.0693], ["Ga", 0.0, 0.5, 0.1112], ["Ga", 0.1667, 0.8333, 0.1112], ["Ga", 0.0, 0.0, 0.1112], ["Ga", 0.1667, 0.3333, 0.1112], ["Ga", 0.3333, 0.6667, 0.1112], ["Ga", 0.3333, 0.1667, 0.1112], ["Ga", 0.5, 0.5, 0.1112], ["Ga", 0.6667, 0.8333, 0.1112], ["Ga", 0.5, 0.0, 0.1112], ["Ga", 0.6667, 0.3333, 0.1112], ["Ga", 0.8333, 0.6667, 0.1112], ["Ga", 0.8333, 0.1667, 0.1112], ["N", 0.1667, 0.6667, 0.1249], ["N", 0.3333, 1.0, 0.1249], ["N", 0.1667, 0.1667, 0.1249], ["N", 0.3333, 0.5, 0.1249], ["N", 0.5, 0.8333, 0.1249], ["N", 0.5, 0.3333, 0.1249], ["N", 0.6667, 0.6667, 0.1249], ["N", 0.8333, 1.0, 0.1249], ["N", 0.6667, 0.1667, 0.1249], ["N", 0.8333, 0.5, 0.1249], ["N", 0.0, 0.8333, 0.1249], ["N", 1.0, 0.3333, 0.1249], ["Ga", 0.1667, 0.6667, 0.1669], ["Ga", 0.3333, 1.0, 0.1669], ["Ga", 0.1667, 0.1667, 0.1669], ["Ga", 0.3333, 0.5, 0.1669], ["Ga", 0.5, 0.8333, 0.1669], ["Ga", 0.5, 0.3333, 0.1669], ["Ga", 0.6667, 0.6667, 0.1669], ["Ga", 0.8333, 1.0, 0.1669], ["Ga", 0.6667, 0.1667, 0.1669], ["Ga", 0.8333, 0.5, 0.1669], ["Ga", 0.0, 0.8333, 0.1669], ["Ga", 1.0, 0.3333, 0.1669], ["N", 0.0, 0.5, 0.1806], ["N", 0.1667, 0.8333, 0.1806], ["N", 0.0, 0.0, 0.1806], ["N", 0.1667, 0.3333, 0.1806], ["N", 0.3333, 0.6667, 0.1806], ["N", 0.3333, 0.1667, 0.1806], ["N", 0.5, 0.5, 0.1806], ["N", 0.6667, 0.8333, 0.1806], ["N", 0.5, 0.0, 0.1806], ["N", 0.6667, 0.3333, 0.1806], ["N", 0.8333, 0.6667, 0.1806], ["N", 0.8333, 0.1667, 0.1806], ["Ga", 0.0, 0.5, 0.2225], ["Ga", 0.1667, 0.8333, 0.2225], ["Ga", 0.0, 0.0, 0.2225], ["Ga", 0.1667, 0.3333, 0.2225], ["Ga", 0.3333, 0.6667, 0.2225], ["Ga", 0.3333, 0.1667, 0.2225], ["Ga", 0.5, 0.5, 0.2225], ["Ga", 0.6667, 0.8333, 0.2225], ["Ga", 0.5, 0.0, 0.2225], ["Ga", 0.6667, 0.3333, 0.2225], ["Ga", 0.8333, 0.6667, 0.2225], ["Ga", 0.8333, 0.1667, 0.2225], ["N", 0.1667, 0.6667, 0.2362], ["N", 0.3333, 1.0, 0.2362], ["N", 0.1667, 0.1667, 0.2362], ["N", 0.3333, 0.5, 0.2362], ["N", 0.5, 0.8333, 0.2362], ["N", 0.5, 0.3333, 0.2362], ["N", 0.6667, 0.6667, 0.2362], ["N", 0.8333, 1.0, 0.2362], ["N", 0.6667, 0.1667, 0.2362], ["N", 0.8333, 0.5, 0.2362], ["N", 0.0, 0.8333, 0.2362], ["N", 1.0, 0.3333, 0.2362], ["H", 0.3333, 1.0, 0.258], ["H", 0.1667, 0.1667, 0.258], ["H", 0.3333, 0.5, 0.258], ["H", 0.5, 0.8333, 0.258], ["H", 0.6667, 0.6667, 0.258], ["H", 0.6667, 0.1667, 0.258], ["H", 0.8333, 0.5, 0.258], ["H", 0.0, 0.8333, 0.258], ["H", 1.0, 0.3333, 0.258], ["Ti", 0.6435, 0.4705, 0.8872], ["Lu", 0.1852, 0.8021, 0.7669], ["O", 0.373, 0.8236, 0.7449], ["O", 0.8208, 0.7675, 0.703], ["O", 0.9838, 0.0897, 0.7356], ["O", 0.2982, 0.2631, 0.7497], ["O", 0.9311, 0.2067, 0.7756], ["O", 0.4078, 0.2883, 0.8092], ["O", 0.6611, 0.381, 0.9601], ["O", 0.6048, 0.8002, 0.7692], ["Ti", 0.1281, 0.1524, 0.8881], ["Ti", 0.1269, 0.858, 0.9222], ["O", 0.7196, 0.5505, 0.7563], ["O", 0.0368, 0.5219, 0.8602], ["O", 0.9404, 0.7341, 0.9209], ["O", 0.4327, 0.1375, 0.7382], ["O", 0.843, 0.1661, 0.9611], ["O", 0.4214, 0.5774, 0.9126], ["O", 0.3159, 0.1839, 0.6416], ["Ti", 0.3401, 0.3491, 0.6599], ["O", 0.4289, 0.5737, 0.7429], ["Lu", 0.059, 0.4306, 0.7793], ["O", 0.1552, 0.518, 0.9141], ["O", 0.7625, 0.2696, 0.8233], ["O", 0.6795, 0.0702, 0.7439], ["O", 0.1705, 0.3254, 0.6422], ["Ti", 0.6701, 0.9845, 0.6586], ["O", 0.0599, 0.8285, 0.6845], ["O", 0.797, 0.4435, 0.9048], ["Ti", 0.1877, 0.6251, 0.8804], ["Ti", 0.9873, 0.1651, 0.9458], ["O", 0.3689, 0.6653, 0.6405], ["O", 0.7109, 0.3408, 0.6392], ["O", 0.9462, 0.4912, 0.6838], ["O", 0.4771, 0.6537, 0.8125], ["O", 0.3417, 0.6574, 0.96], ["Lu", 0.8365, 0.3444, 0.867], ["O", 0.9708, 0.1534, 0.9068], ["O", 0.6875, 0.4829, 0.6885], ["O", 0.256, 0.6513, 0.7886], ["Ti", 0.8233, 0.0069, 0.8781], ["O", 0.1435, 0.4055, 0.74], ["O", 0.1079, 0.0821, 0.6912], ["O", 0.2399, 0.3199, 0.9115], ["O", 0.031, 0.6735, 0.7321], ["Ti", 0.9767, 0.1237, 0.6657], ["O", 0.5463, 0.5328, 0.8662], ["O", 0.3225, 0.748, 0.8492], ["Ti", 0.9832, 0.9283, 0.72], ["O", 0.3309, 0.0415, 0.6882], ["O", 0.5554, 0.9412, 0.8135], ["O", 0.7443, 0.1188, 0.8756], ["Ti", 0.2949, 0.4026, 0.7278], ["O", 0.8086, 0.9746, 0.8009], ["O", 0.4971, 0.1246, 0.8494], ["O", 0.0271, 0.0123, 0.6405], ["O", 0.496, 0.8656, 0.9053], ["Ti", 0.3109, 0.6057, 0.8264], ["Ti", 0.7515, 0.3679, 0.6755], ["Lu", 0.6749, 0.6954, 0.7391], ["O", 0.4448, 0.4606, 0.9622], ["O", 0.8875, 0.8613, 0.7561], ["Lu", 0.8769, 0.2077, 0.7252], ["O", 0.5603, 0.6552, 0.69], ["O", 0.1988, 0.4062, 0.8108], ["O", 0.6911, 0.412, 0.8535], ["Ti", 0.1785, 0.9879, 0.6609], ["O", 0.1969, 0.8765, 0.6369], ["O", 0.2193, 0.6571, 0.6872], ["Ti", 0.1183, 0.4606, 0.6686], ["O", 0.4921, 0.48, 0.6416], ["O", 0.669, 0.8409, 0.6406], ["O", 0.5201, 0.8762, 0.6865], ["O", 0.8272, 0.0242, 0.6876], ["O", 0.5642, 0.2039, 0.7876], ["O", 0.1499, 0.9601, 0.7363], ["Ti", 0.4161, 0.6862, 0.6767], ["Ti", 0.7786, 0.7623, 0.9345], ["O", 0.0642, 0.4985, 0.6361], ["Ti", 0.2372, 0.2648, 0.8194], ["Lu", 0.5187, 0.9497, 0.8628], ["Ti", 0.9577, 0.0476, 0.7754], ["O", 0.8509, 0.1351, 0.6391], ["O", 0.3603, 0.3088, 0.6978], ["Ti", 0.4983, 0.8209, 0.9411], ["O", 0.2594, 0.2636, 0.8586], ["O", 0.171, 0.8561, 0.9589], ["Ti", 0.2885, 0.1294, 0.7165], ["O", 0.1948, 0.7782, 0.8983], ["O", 0.7925, 0.8797, 0.9068], ["Ti", 0.8768, 0.5428, 0.7556], ["O", 0.6977, 0.2006, 0.6929], ["O", 0.654, 0.8062, 0.9585], ["O", 0.2866, 0.9949, 0.7881], ["O", 0.2928, 0.4801, 0.6858], ["Ti", 0.0665, 0.6748, 0.6941], ["O", 0.1398, 0.3304, 0.9621], ["O", 0.9985, 0.6034, 0.785], ["O", 0.8718, 0.3798, 0.7497], ["Ti", 0.3883, 0.1664, 0.7765], ["Ti", 0.7096, 0.6453, 0.6731], ["Ti", 0.2684, 0.4869, 0.9358], ["Ti", 0.376, 0.4491, 0.8833], ["Ti", 0.8388, 0.5377, 0.9401], ["O", 0.9869, 0.0621, 0.8599], ["Ti", 0.6397, 0.8412, 0.8152], ["O", 0.2796, 0.5158, 0.8627], ["O", 0.6733, 0.8695, 0.8538], ["O", 0.0116, 0.2897, 0.6859], ["Ti", 0.4861, 0.34, 0.9445], ["O", 0.9807, 0.0081, 0.9602], ["O", 0.1545, 0.0243, 0.9051], ["Lu", 0.5151, 0.024, 0.7163], ["O", 0.8159, 0.6681, 0.9657], ["O", 0.1142, 0.1161, 0.7984], ["O", 0.5029, 0.9591, 0.9609], ["O", 0.678, 0.5883, 0.9198], ["Lu", 0.7103, 0.1207, 0.7882], ["O", 0.9567, 0.5112, 0.9607], ["O", 0.3688, 0.1809, 0.9609], ["O", 0.5594, 0.0221, 0.6376], ["Ti", 0.4195, 0.7109, 0.7651], ["O", 0.8086, 0.6692, 0.6411], ["O", 0.4859, 0.3337, 0.9037], ["Ti", 0.5871, 0.2655, 0.827]]}, "definitions": "The barrier for holes is the channel's valence edge less the insulator's, and that for electrons is the insulator's conduction edge less the channel's. By our own rule, the glass's valence edge passes over one filled level for every 20 anions, which in oxides usually puts it 0.2 to 0.7 eV under the highest, and with nitrogen can put it further. Its conduction edge passes over up to as many empty levels that are spread over fewer than ten atoms.", "run_times": ["r²SCAN and HSE06 on the channel's crystal (4 atoms): 11 s on 16 vCPUs (Intel Xeon).", "melt, quench and vibrations of the glass with PET-MAD, 6 runs (116 atoms): 1,855 to 2,951 s each on 4 vCPUs (AMD EPYC).", "r²SCAN relaxation of the glass in the DFT code, 6 runs (116 atoms): 301 to 1,488 s each on 16 vCPUs (Intel Xeon).", "levels of the glass in the DFT code, once with HSE06 and twice with dielectric-dependent PBE0, 6 runs (116 atoms): 698 to 1,049 s each on 16 vCPUs (Intel Xeon).", "melt and quench of the insulator on the channel with PET-MAD, 10 runs (293 atoms): 819 to 1,983 s each on 16 vCPUs (AMD EPYC, Intel Xeon).", "r²SCAN relaxation of the stack in the DFT code, 10 runs (383 atoms): 527 to 1,035 s each on 16 vCPUs (Intel Xeon)."]}